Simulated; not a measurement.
{"formula": "YbCu3Fe4O12", "space_group": "Im-3", "property": "a calculation that gave no result", "of": {"calculation": "small strains"}, "method": {"name": "small strains, for the crystal as relaxed in r²SCAN+U (U = 2.5 eV on Fe)", "program": "The DFT code for the ground state"}, "notes": ["The remaining notes are on the crystal's structure and ground state.", "The measured crystal that matches it was made under high pressure, and may be only metastable at normal pressure.", "r²SCAN binds trivalent Yb too weakly, by about 0.6 eV for each Yb atom beyond its usual error, and divalent YbCl₂ by 0.4, in our tests against measurement. It also puts Yb's filled 4f levels too high, which narrows the gap of a compound of divalent Yb or closes it. r²SCAN binds monovalent Cu in oxides too weakly against divalent Cu and the metal, by about 0.1 eV for each Cu atom in our test against measurement. So it makes Cu₂O unstable against CuO and Cu, though the real one is stable.", "The ground state's band edges weren't searched for again with spin–orbit coupling, so its gap with that may be too wide. The ground state's two gaps alone don't show whether spin–orbit coupling has inverted the bands.", "r²SCAN+U can choose the wrong magnetic order, or give one to a crystal that really has none."], "caution": "The crystal's structure or ground state is in some doubt; see the notes after the results.", "structure": {"cell": {"a": 7.356}, "sites": [["Yb", "2a", 0, 0, 0], ["Cu", "6b", 0, 0.5, 0.5], ["Fe", "8c", 0.25, 0.25, 0.25], ["O", "24g", 0, 0.1647, 0.3084]], "relaxed_in": "r²SCAN+U (U = 2.5 eV on Fe)", "starting_structure": "a measured one from the Crystallography Open Database"}, "ground_state": {"method": "r²SCAN+U", "program": "dft", "energy_above_hull_meV_per_atom": 35, "magnetic_order": "antiferromagnetic", "kind_of_order_is_decided_in_this_method": false}, "notes_on_the_results": {"notes": ["A strained cell's electrons did not reach self-consistency.", "The remaining notes are on the crystal's structure and ground state.", "The magnetic order is undecided, since the lowest states are too close to rank with confidence.", "A distortion to a lower symmetry shifts atoms by up to 0.02 Å, which is averaged out in the structure that is given.", "The ground state's Fermi level lies about 0.1 eV below a gap of about 0.8 eV, with 2 holes between them for every 40 atoms.", "The crystal comes out as a metal with its U, which suits insulators: a U favours moments, and an order of charges or orbitals that would open a gap can be missed."]}, "run_times": {"this_calculation": ["r²SCAN+U relaxation in a fixed cell for the elastic constants, with its SCF unconverged, 8 runs (40 atoms, 6×6×6 k-mesh, spin-polarised): 12 to 37 min each on 32 vCPUs (AMD EPYC), summing to 3.2 h.", "r²SCAN+U relaxation in a fixed cell for the elastic constants, 3 runs (40 atoms, 6×6×6 k-mesh, spin-polarised): from 30 min to 55 min (both of those: 7 steps) on 32 vCPUs (AMD EPYC), summing to 2.1 h.", "Together these used 170 vCPU-hours."]}}